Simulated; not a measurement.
{"formula": "Y2Sc3", "space_group": "R-3m", "property": "a calculation that gave no result", "of": {"calculation": "magnetocrystalline anisotropy", "settings": {"functional": "r2SCAN", "self-consistent": false}}, "method": {"name": "magnetocrystalline anisotropy, for the crystal as relaxed in r²SCAN", "program": "dft"}, "notes": ["The remaining notes are on the crystal's structure and ground state.", "r²SCAN can give a metal moments that are too large, or that the real one lacks, and can choose the wrong order."], "structure": {"cell": {"a": 3.432, "c": 42.138}, "sites": [["Y", "6c", 0, 0, 0.2028], ["Sc", "3a", 0, 0, 0], ["Sc", "6c", 0, 0, 0.3966]], "relaxed_in": "r²SCAN", "starting_structure": "a calculated one from the Alexandria database"}, "ground_state": {"method": "r²SCAN", "program": "dft", "energy_above_hull_meV_per_atom": 97, "magnetic_order": "ferromagnetic"}, "notes_on_the_results": {"notes": ["The anisotropy is not settled, since the spins' response to spin–orbit coupling could not be solved."]}, "run_times": {"this_calculation": ["r²SCAN single point with force-theorem magnetic anisotropy, stopped by an error, 2 runs (5 atoms, 289 k-points, spin-polarised): 23 to 55 s each on 16 vCPUs."]}}